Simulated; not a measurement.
{"series": "Permittivity and gap: perovskite SrHfO₃ with 1 Bi for Sr in 8 formula units, made neutral, in the lowest arrangement found, stress-free", "what_changes": "what makes it neutral", "about": "These values are gathered from the members' own records, and the series may have further members that aren't given here. A pair of members is compared in the methods that have both. The methods disagree on it if two put it in opposite orders, each by more than any stated margin, and it's otherwise too close to tell if one is within that margin. Signs are counted likewise. A percentage is null where the mean size is within the margin. Agreement between methods doesn't show that they're right.", "quantities": [{"quantity": "1000 over the mean static permittivity", "methods_and_checks": ["DFT in VASP at 0 K, in small ordered cells, from structures that the learned potential PET-MAD proposed. Each functional has its own relaxations. A ferroelectric cell's permittivity is that of one frozen domain. So a dopant or strain that makes it more polar can lower it here, and yet raise it at room temperature, by bringing the Curie point nearer. No such permittivity has a check against measurements. Of the checks against measurements that bear on such cells, r²SCAN+rVV10 passed 2 and missed 1, as the members' records say. It missed the check of changes with doping and alloying. A doped cell is one arrangement in one shape of cell, either of which can decide the sign of a change."], "members": [{"member": "1 K for Sr", "note": "By formal charges, its ions' shifts give a polarisation in µC/cm² of 6.3 in r²SCAN+rVV10, 6 in PBEsol and 5.5 in the LDA. Its own record lists a doubt.", "r²SCAN+rVV10": 26.2, "PBEsol": 23.4, "LDA": 26.5}, {"member": "1 Li for Sr", "note": "By formal charges, its ions' shifts give a polarisation in µC/cm² of 15 in r²SCAN+rVV10, 15.2 in PBEsol and 14.6 in the LDA. Its own record lists a doubt.", "r²SCAN+rVV10": 23.3, "PBEsol": 20.9, "LDA": 17.5}, {"member": "1 Na for Sr", "note": "By formal charges, its ions' shifts give a polarisation in µC/cm² of 7.7 in r²SCAN+rVV10, 6.9 in PBEsol and 5.2 in the LDA. Its own record lists a doubt.", "r²SCAN+rVV10": 28.7, "PBEsol": 17.5, "LDA": 22.5}], "agreement": {"margin": 0.4, "all methods": {"on_each_member's_sign": {"agree": 3, "disagree": 0}, "on_each_pair's_order": {"agree": 1, "disagree": 2}}, "PBEsol against r²SCAN+rVV10": {"on_each_member's_sign": {"agree": 3, "disagree": 0}, "on_each_pair's_order": {"agree": 1, "disagree": 2}, "mean_difference": -5.47, "mean_absolute_difference_as_percent_of_the_mean_size": 21.0, "mean_absolute_difference_in_changes_between_members_as_percent_of_their_mean_size": 163.0}, "LDA against r²SCAN+rVV10": {"on_each_member's_sign": {"agree": 3, "disagree": 0}, "on_each_pair's_order": {"agree": 2, "disagree": 1}, "mean_difference": -3.9, "mean_absolute_difference_as_percent_of_the_mean_size": 15.7, "mean_absolute_difference_in_changes_between_members_as_percent_of_their_mean_size": 120.4}}}, {"quantity": "the permittivity between fields of ±1 MV/cm along the most polarisable axis", "methods_and_checks": ["DFT in VASP at 0 K, in small ordered cells, from structures that the learned potential PET-MAD proposed. Each functional has its own relaxations. For such cells it has no check against measurements. A doped cell is one arrangement in one shape of cell, either of which can decide the sign of a change."], "members": [{"member": "1 K for Sr", "note": "Its own record lists a doubt.", "r²SCAN+rVV10": 36.0, "PBEsol": 92.1, "LDA": 48.5}, {"member": "1 Li for Sr", "note": "The field switches it in r²SCAN+rVV10 and PBEsol. Its own record lists a doubt.", "r²SCAN+rVV10": 99.0, "PBEsol": 97.9, "LDA": 84.1}, {"member": "1 Na for Sr", "note": "The field switches it in PBEsol. Its own record lists a doubt.", "r²SCAN+rVV10": 42.4, "PBEsol": 102.0, "LDA": 66.1}], "agreement": {"margin": 2.5, "all methods": {"on_each_member's_sign": {"agree": 3, "disagree": 0}, "on_each_pair's_order": {"agree": 2, "disagree": 1}}, "PBEsol against r²SCAN+rVV10": {"on_each_member's_sign": {"agree": 3, "disagree": 0}, "on_each_pair's_order": {"agree": 2, "disagree": 1}, "mean_difference": 38.2, "mean_absolute_difference_as_percent_of_the_mean_size": 65.8, "mean_absolute_difference_in_changes_between_members_as_percent_of_their_mean_size": 96.3}, "LDA against r²SCAN+rVV10": {"on_each_member's_sign": {"agree": 3, "disagree": 0}, "on_each_pair's_order": {"agree": 3, "disagree": 0}, "mean_difference": 7.1, "mean_absolute_difference_as_percent_of_the_mean_size": 28.8, "mean_absolute_difference_in_changes_between_members_as_percent_of_their_mean_size": 61.3}}}, {"quantity": "the gap, in eV", "methods_and_checks": ["DFT in VASP at 0 K, in small ordered cells, from structures that the learned potential PET-MAD proposed. Each functional has its own relaxations, but for the hybrids and any G₀W₀, which are on the r²SCAN+rVV10 structures. Of the checks against measurements that bear on such cells, HSE06 passed 1 and missed none, as the members' records say. A doped cell is one arrangement in one shape of cell, either of which can decide the sign of a change."], "members": [{"member": "1 K for Sr", "note": "Its own record lists a doubt.", "r²SCAN+rVV10": 4.69, "PBEsol": 4.08, "LDA": 4.01, "HSE06": 5.64, "dielectric-dependent hybrid": 6.09}, {"member": "1 Li for Sr", "note": "Its own record lists a doubt.", "r²SCAN+rVV10": 4.52, "PBEsol": 3.98, "LDA": 3.93, "HSE06": 5.48, "dielectric-dependent hybrid": 5.95}, {"member": "1 Na for Sr", "note": "Its own record lists a doubt.", "r²SCAN+rVV10": 4.51, "PBEsol": 4.0, "LDA": 3.96, "HSE06": 5.38, "dielectric-dependent hybrid": 5.85}], "agreement": {"margin": 0.02, "all methods": {"on_each_member's_sign": {"agree": 3, "disagree": 0}, "on_each_pair's_order": {"agree": 2, "disagree": 1}}, "PBEsol against r²SCAN+rVV10": {"on_each_member's_sign": {"agree": 3, "disagree": 0}, "on_each_pair's_order": {"agree": 2, "disagree": 0, "too_close_to_tell": 1}, "mean_difference": -0.553, "mean_absolute_difference_as_percent_of_the_mean_size": 12.1, "mean_absolute_difference_in_changes_between_members_as_percent_of_their_mean_size": 55.6}, "LDA against r²SCAN+rVV10": {"on_each_member's_sign": {"agree": 3, "disagree": 0}, "on_each_pair's_order": {"agree": 2, "disagree": 0, "too_close_to_tell": 1}, "mean_difference": -0.607, "mean_absolute_difference_as_percent_of_the_mean_size": 13.3, "mean_absolute_difference_in_changes_between_members_as_percent_of_their_mean_size": 72.2}, "HSE06 against r²SCAN+rVV10": {"on_each_member's_sign": {"agree": 3, "disagree": 0}, "on_each_pair's_order": {"agree": 2, "disagree": 0, "too_close_to_tell": 1}, "mean_difference": 0.927, "mean_absolute_difference_as_percent_of_the_mean_size": 20.3, "mean_absolute_difference_in_changes_between_members_as_percent_of_their_mean_size": 50.0}, "dielectric-dependent hybrid against r²SCAN+rVV10": {"on_each_member's_sign": {"agree": 3, "disagree": 0}, "on_each_pair's_order": {"agree": 2, "disagree": 0, "too_close_to_tell": 1}, "mean_difference": 1.39, "mean_absolute_difference_as_percent_of_the_mean_size": 30.4, "mean_absolute_difference_in_changes_between_members_as_percent_of_their_mean_size": 50.0}}}]}